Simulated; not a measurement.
{"formula": "Cr5N6", "space_group": "P6_3/mcm", "property": "electric field gradients and quadrupole couplings", "method": {"name": "r²SCAN", "program": "dft", "known_error": "In our tests on 74 crystals, none a known magnet or with a U, 83 quadrupole couplings lay typically 10% from the measured ones, but small ones can be far off, and in four salts with nearly degenerate d orbitals Fe's Mössbauer splittings were mostly 1.6 to 3 times too large."}, "notes": ["The gradients are for atoms at rest. Vzz is the tensor's principal value of largest size. A coupling is the size of eQVzz/h, for the isotope's tabulated quadrupole moment Q (Stone, IAEA, INDC(NDS)-0833, 2021). A site's number counts its element's sites in the structure's order.", "The remaining notes are on the crystal's structure and ground state.", "r²SCAN can give a metal moments that are too large, or that the real one lacks, and can choose the wrong order."], "caution": "Some of these results are doubtful; see the notes after them.", "structure": {"cell": {"a": 4.691, "c": 10.062}, "sites": [["Cr", "4d", "1/3", "2/3", 0], ["Cr", "6g", 0.3268, 0, 0.25], ["N", "12k", 0.3452, 0, 0.6318]], "relaxed_in": "r²SCAN", "starting_structure": "a calculated one from the Open Quantum Materials Database"}, "values": {"sites": {"Cr1": {"Vzz_1e21_V_per_m2": -1.54, "asymmetry": 0.17, "isotope": "53Cr", "quadrupole_coupling_size_MHz": 5.58, "highest_NQR_line_MHz": 2.8}, "Cr2": {"Vzz_1e21_V_per_m2": -3.72, "asymmetry": 0.8, "isotope": "53Cr", "quadrupole_coupling_size_MHz": 13.5, "highest_NQR_line_MHz": 7.43}, "N": {"Vzz_1e21_V_per_m2": -1.13, "asymmetry": 0.13, "isotope": "14N", "quadrupole_coupling_size_MHz": 0.558, "highest_NQR_line_MHz": 0.437}}}, "ground_state": {"method": "r²SCAN", "program": "dft", "energy_above_hull_meV_per_atom": 211, "magnetic_order": "ferrimagnetic", "kind_of_order_is_decided_in_this_method": false}, "notes_on_the_results": {"notes": ["Among the atoms of N, Vzz lies along 12 different directions.", "By Löwdin's projections, N's p orbital along the axis of Vzz holds 1.40 electrons, and the two across it 1.36 each on average. These counts move charge from anions to cations, so they compare only between sites with like neighbours, and to about 0.03 electron. In our tests an imbalance of under 0.2 electron followed the gradient poorly.", "At Cr1 and Cr2, a coarser mesh of k-points may change the gradient by up to a quarter, or by 0.04 × 10²¹ V/m² where it is small.", "The gradients are those of the magnetic state, whose order, uneven filling of the orbitals or slight distortion can give a site a gradient or an asymmetry that the structure's symmetry forbids. Where it makes a site's atoms differ, the largest is given. Vzz runs from −1.13 to −1.09 at N and from −1.54 to −1.45 at Cr1. An NQR line leaves out the hyperfine field of that order, which would split it.", "Where the asymmetry is near 1, Vzz's sign and axis say little.", "The remaining notes are on the crystal's structure and ground state.", "The ground state's bands, in r²SCAN, touch or overlap only slightly, and that functional can close a real gap."]}, "run_times": {"this_property": ["r²SCAN single point with electric field gradients, 2 runs (22 atoms, spin-polarised): 98 s (540 k-points) and 3.0 min (1,080 k-points) on 16 vCPUs (AMD EPYC).", "r²SCAN single point (22 atoms, 540 k-points, spin-polarised): 2.1 min on 16 vCPUs (AMD EPYC).", "Together these used 1.8 vCPU-hours."]}}